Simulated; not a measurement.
{"formula": "GaP", "space_group": "F-43m", "property": "a dopant's or impurity's charge states, levels and formation energy", "of": {"defect": "Mo on Ga's site"}, "series": ["Guests on Ga's site in GaP (F-43m)", "Mo on Ga's site in different crystals"], "results": {"r²SCAN": {"method": {"name": "r²SCAN supercell at one k-point, searched from several starting structures in PBEsol, corrected for its size, and set against HSE06's band edges, with the energies of the states that are stable or nearly so from a larger supercell of 128 atoms", "program": "VASP 6.6.1 for the supercells and the alignment of the band edges, and our DFT code for the host's permittivities, gap in HSE06 and competing phases, with our own scripts for the search, the relaxations and the size correction", "known_error": "As it's run here, against 33 measured levels of 4d and 5d metals on a site (21 in Si or Ge), this method was 0.18 eV off on average, or 14% of the gap (35% at worst), and mostly too high, where guessing mid-gap is 26% off. Any that it didn't find in the gap (5) count as at its edge. That passed our mark. The tests of the method as it's run here weren't blind: the calculation, and our rules for which values count, were refined after results on those cases had been seen, though nothing was fitted to them. Formation energies were checked only for 8 interstitial 3d metals in Si, and were 0.43 eV (16%) from measured ones on average, and mostly too low.", "formation_energies": "They are VASP's, all shifted by under 0.01 eV, which is our DFT code's difference from it on single points at a charge of 0, each with its own elements. That is because VASP's PAW files here are lighter."}, "values": {"host_band_gap_in_HSE06_eV": 2.26, "stable_charges": [1, 0, -1], "transition_levels": [{"charges": "+1/0", "above_valence_band_eV": 0.95, "below_conduction_band_eV": 1.31}, {"charges": "0/-1", "above_valence_band_eV": 1.39, "below_conduction_band_eV": 0.87}], "formation_energy_with_fermi_level_at_valence_band_top_eV": {"+1": 1.73, "0": 2.68, "-1": 4.07, "-2": 6.5, "-3": 9.26}, "formation_energy_with_fermi_level_in_mid_gap_eV": 2.68, "growth_for_these_energies": {"favours_the_defect": "most", "chemical_potentials_from_elements_at_0_K_eV": {"Mo": -1.16, "Ga": -0.8}, "in_equilibrium_with": ["solid MoP from the Materials Project"]}, "unpaired_electrons": {"+1": 2, "0": 1, "-1": 0}}, "bader_charges": {"method": "Bader's partition of r²SCAN's density in our DFT code, on VASP's structures and spins, in units of e. They are usually much smaller than formal charges.", "by_the_cell's_charge": {"+1": {"guest": 1.07, "atom_that_it_replaces": 0.92, "nearest_neighbours": [{"element": "P", "count": 4, "mean_charge": -0.88, "in_the_perfect_crystal": -0.92}]}, "0": {"guest": 0.94, "atom_that_it_replaces": 0.92, "nearest_neighbours": [{"element": "P", "count": 4, "mean_charge": -0.9, "in_the_perfect_crystal": -0.92}]}, "−1": {"guest": 0.8, "atom_that_it_replaces": 0.92, "nearest_neighbours": [{"element": "P", "count": 4, "mean_charge": -0.9, "in_the_perfect_crystal": -0.92}]}}}, "second_code": {"method": "Our DFT code repeated the stable states in r²SCAN as single points on VASP's structures and spins, with its own PAW files and its own energies of the elements. It then searched each for a lower electronic state, with the spin free and the atoms held. The structures, the band edges, any change in a larger supercell and any hydrogen-like estimate are taken from the first calculation, so those aren't checked.", "levels_above_valence_band": {"(+1/0)": {"VASP_eV": 0.95, "dft_eV": 0.96, "difference_as_percent_of_the_gap": 0.3}, "(0/−1)": {"VASP_eV": 1.39, "dft_eV": 1.4, "difference_as_percent_of_the_gap": 0.3}}, "formation_energy_from_the_elements_in_mid_gap": {"VASP_eV": 2.32, "dft_eV": 2.32, "difference_as_percent": -0.2}, "search_by_charge": {"+1": "It found no state more than 0.05 eV lower.", "0": "It found no state more than 0.05 eV lower.", "−1": "It found no state more than 0.05 eV lower."}}, "g0w0": {"method": "Our DFT code ran G₀W₀ from r²SCAN, without spin–orbit coupling, on the host's own cell, with a k-mesh of 4×4×4, and on the defect's closed shells, with the supercell's 54 sites and one k-point. A closed shell's quasiparticle gives the level with the atoms held, and our own code corrects that for the cell's size, taking its charge as a point. VASP's energy of the relaxation that follows is added where an electron leaves, and subtracted where one arrives. A level that takes several electrons at once is the mean of its steps. These levels weren't converged in the cell's size or checked against measurements, and a d or f level can depend strongly on the functional from which G₀W₀ starts.", "host's_gap_eV": 2.4, "levels": {"(0/−1)": {"r²SCAN's_level_as_percent_of_HSE06's_gap": 62, "G₀W₀'s_level_above_its_valence_band_eV": 1.56, "as_percent_of_its_gap": 65, "steps": [{"from_charge": -1, "to_charge": 0, "G₀W₀'s_level_with_the_atoms_held_eV": 1.49, "r²SCAN's_relaxation_energy_eV": 0.08, "change_in_a_larger_supercell_eV": -0.01}]}}}}, "HSE06": {"method": {"name": "HSE06 supercell at one k-point, with the atoms relaxed from where r²SCAN left them after a search in PBEsol, and corrected for its size, with r²SCAN's changes of energy in a larger supercell of 128 atoms", "program": "Our DFT code, after the semilocal runs in VASP 6.6.1, with our own scripts for the search, the relaxations and the size correction", "known_error": "As it's run here, against 33 measured levels of 4d and 5d metals on a site (21 in Si or Ge), this method was 0.12 eV off on average, or 10% of the gap (32% at worst), and mostly too high, where guessing mid-gap is 26% off. Any that it didn't find in the gap (6) count as at its edge. That passed our mark. The tests of the method as it's run here weren't blind: the calculation, and our rules for which values count, were refined after results on those cases had been seen, though nothing was fitted to them."}, "values": {"host_band_gap_eV": 2.26, "stable_charges": [1, 0, -1], "transition_levels": [{"charges": "+1/0", "above_valence_band_eV": 0.89, "below_conduction_band_eV": 1.37}, {"charges": "0/-1", "above_valence_band_eV": 1.44, "below_conduction_band_eV": 0.82}], "capture_of_a_carrier": {"charge_before": 1, "captures": "electron", "zero_phonon_line_eV": 1.37, "relaxation_energy_eV": 0.11, "mean_phonon_energy_meV": null, "huang_rhys_factor": null, "classical_barrier_to_nonradiative_capture_eV": null, "emission_peak_if_radiative_eV": 1.25, "emission_width_at_300_K_eV": 0.18}}}, "DD-RSH-CAM": {"method": {"name": "DD-RSH-CAM supercell at one k-point, with the atoms relaxed from where r²SCAN left them after a search in PBEsol, and corrected for its size, with r²SCAN's changes of energy in a larger supercell of 128 atoms", "program": "Our DFT code, after the semilocal runs in VASP 6.6.1, with our own scripts for the search, the relaxations and the size correction", "known_error": "As it's run here, against 31 measured levels of 4d and 5d metals on a site (21 in Si or Ge), this method was 0.17 eV off on average, or 13% of the gap (32% at worst), and mostly too high, where guessing mid-gap is 25% off. Any that it didn't find in the gap (6) count as at its edge. That passed our mark. It gave no value for 2 more. The tests of the method as it's run here weren't blind: the calculation, and our rules for which values count, were refined after results on those cases had been seen, though nothing was fitted to them."}, "values": {"host_band_gap_eV": 2.31, "stable_charges": [1, 0, -1], "transition_levels": [{"charges": "+1/0", "above_valence_band_eV": 1.03, "below_conduction_band_eV": 1.29}, {"charges": "0/-1", "above_valence_band_eV": 1.53, "below_conduction_band_eV": 0.78}], "capture_of_a_carrier": {"charge_before": 1, "captures": "electron", "zero_phonon_line_eV": 1.29, "relaxation_energy_eV": 0.12, "mean_phonon_energy_meV": 30, "huang_rhys_factor": 3.8, "classical_barrier_to_nonradiative_capture_eV": 2.93, "emission_peak_if_radiative_eV": 1.17, "emission_width_at_300_K_eV": 0.19}}}}, "formation_energy_from_the_elements_in_mid_gap": {"about": "The guest comes from its element at 0 K, and any atom that it replaces returns to its own, so no compound limits their chemical potentials. The Fermi level is in the middle of HSE06's gap, and each method has its own lowest charge there. The elements have r²SCAN's structures and magnetic orders in each method, but for weak moments and moves worth under 0.05 eV, and any change that r²SCAN found in a larger supercell is added in each. Unless it's noted otherwise, the r²SCAN and rev-vdW-DF2 values are VASP's, shifted by our DFT code's difference from it on single points in r²SCAN. The HSE06 value comes from the same code and supercells as its levels, with no dispersion forces. The rev-vdW-DF2 value comes from single points in VASP on r²SCAN's structures and spins, at each charge within 0.5 eV of the lowest in r²SCAN. HSE06's and rev-vdW-DF2's formation energies haven't been checked against measurements. HSE06's value rests on elemental Mo, and a hybrid is poorly suited to a metal with partly filled d bands.", "r²SCAN": {"program": "VASP, shifted towards our DFT code", "charge": 0, "energy_eV": 2.32}, "HSE06": {"program": "our DFT code", "charge": 0, "energy_eV": 2.4, "by_charge_with_fermi_level_at_valence_band_top_eV": {"+1": 1.51, "0": 2.4, "−1": 3.84}}, "rev-vdW-DF2": {"program": "VASP, shifted towards our DFT code", "charge": 0, "energy_eV": 2.44}, "agreement": {"on_the_sign": "they agree", "spread_eV": 0.12, "spread_as_percent_of_the_mean_size": 5}}, "explaining_quantities": {"about": "These are for the first supercell, and the charges that came out stable, except those whose energy is only an estimate. Each functional relaxes from the last one's structure, and stops once it's predicted to gain under 8 meV more (16 in r²SCAN, after its first step), so distances may be a few hundredths of an Å off its own minimum, or still the last one's. One k-point can split bonds that should be equal, by as much as 6% for a soft centre in a narrow gap, and so a splitting of that size doesn't show a real distortion. A guest's move off its site may be false too. Orbitals are Kohn–Sham ones at the supercell's one k-point, which misses the band edges, and count from that functional's own valence-band top with no correction for the cell's charge, so they aren't transition levels. The nearest atoms needn't all be bonded.", "host_band_edges_on_r²SCAN's_structure_with_the_mean_potentials_aligned": {"r²SCAN": {"valence_band_top_eV": 0.0, "conduction_band_bottom_eV": 1.85}, "HSE06": {"valence_band_top_eV": -0.25, "conduction_band_bottom_eV": 2.01}}, "host_static_permittivity_in_r²SCAN_principal_values": [11.4, 11.4, 11.4], "r²SCAN": {"moments_and_shares": "within VASP's atomic spheres", "nearest_atoms_of_the_replaced_atom_Å": {"P": [2.36, 2.36, 2.36, 2.36]}, "by_charge": {"+1": {"nearest_atoms_Å": {"P": [2.38, 2.38, 2.39, 2.39]}, "guest_off_its_site_Å": 0.08, "largest_move_of_a_host_atom_Å": 0.07, "the_cell's_moment_μB": 2, "moment_on_the_guest_μB": 1.59, "highest_filled_orbital": {"eV": -0.26, "percent_on_the_guest": 3}, "lowest_empty_orbital": {"eV": 1.01, "percent_on_the_guest": 74}}, "0": {"nearest_atoms_Å": {"P": [2.36, 2.36, 2.37, 2.38]}, "guest_off_its_site_Å": 0.04, "largest_move_of_a_host_atom_Å": 0.03, "the_cell's_moment_μB": 1, "moment_on_the_guest_μB": 0.79, "highest_filled_orbital": {"eV": 0.79, "percent_on_the_guest": 74}, "lowest_empty_orbital": {"eV": 1.19, "percent_on_the_guest": 72}}, "-1": {"nearest_atoms_Å": {"P": [2.32, 2.32, 2.35, 2.36]}, "guest_off_its_site_Å": 0.0, "largest_move_of_a_host_atom_Å": 0.04, "the_cell's_moment_μB": 0, "highest_filled_orbital": {"eV": 0.95, "percent_on_the_guest": 73}, "lowest_empty_orbital": {"eV": 1.87, "percent_on_the_guest": 49}}}}, "HSE06": {"moments_and_shares": "Hirshfeld's and Voronoi's, in our DFT code", "nearest_atoms_of_the_replaced_atom_Å": {"P": [2.36, 2.36, 2.36, 2.36]}, "by_charge": {"+1": {"nearest_atoms_Å": {"P": [2.36, 2.37, 2.38, 2.38]}, "guest_off_its_site_Å": 0.09, "largest_move_of_a_host_atom_Å": 0.06, "the_cell's_moment_μB": 2, "moment_on_the_guest_μB": 1.59, "highest_filled_orbital": {"eV": -0.33, "percent_on_the_guest": 2}, "lowest_empty_orbital": {"eV": 1.54, "percent_on_the_guest": 51}}, "0": {"nearest_atoms_Å": {"P": [2.34, 2.34, 2.35, 2.36]}, "guest_off_its_site_Å": 0.06, "largest_move_of_a_host_atom_Å": 0.05, "the_cell's_moment_μB": 1, "moment_on_the_guest_μB": 0.77, "highest_filled_orbital": {"eV": 0.53, "percent_on_the_guest": 52}, "lowest_empty_orbital": {"eV": 1.76, "percent_on_the_guest": 47}}, "-1": {"nearest_atoms_Å": {"P": [2.31, 2.31, 2.33, 2.34]}, "guest_off_its_site_Å": 0.01, "largest_move_of_a_host_atom_Å": 0.06, "the_cell's_moment_μB": 0, "highest_filled_orbital": {"eV": 0.79, "percent_on_the_guest": 51}, "lowest_empty_orbital": {"eV": 2.31, "percent_on_the_guest": 27}}}}, "DD-RSH-CAM": {"moments_and_shares": "Hirshfeld's and Voronoi's, in our DFT code", "nearest_atoms_of_the_replaced_atom_Å": {"P": [2.36, 2.36, 2.36, 2.36]}, "by_charge": {"+1": {"nearest_atoms_Å": {"P": [2.36, 2.36, 2.37, 2.37]}, "guest_off_its_site_Å": 0.09, "largest_move_of_a_host_atom_Å": 0.06, "the_cell's_moment_μB": 2, "moment_on_the_guest_μB": 1.64, "highest_filled_orbital": {"eV": -0.32, "percent_on_the_guest": 2}, "lowest_empty_orbital": {"eV": 1.72, "percent_on_the_guest": 36}}, "0": {"nearest_atoms_Å": {"P": [2.34, 2.34, 2.36, 2.36]}, "guest_off_its_site_Å": 0.06, "largest_move_of_a_host_atom_Å": 0.04, "the_cell's_moment_μB": 1, "moment_on_the_guest_μB": 0.81, "highest_filled_orbital": {"eV": 0.56, "percent_on_the_guest": 52}, "lowest_empty_orbital": {"eV": 1.96, "percent_on_the_guest": 45}}, "-1": {"nearest_atoms_Å": {"P": [2.31, 2.31, 2.34, 2.34]}, "guest_off_its_site_Å": 0.0, "largest_move_of_a_host_atom_Å": 0.05, "the_cell's_moment_μB": 0, "highest_filled_orbital": {"eV": 0.79, "percent_on_the_guest": 51}, "lowest_empty_orbital": {"eV": 2.46, "percent_on_the_guest": 25}}}}}, "structure": {"host": {"relaxed_in": "r²SCAN", "relaxed_by": "our DFT code", "cell": {"a": 5.452}, "sites": [["Ga", "4a", 0, 0, 0], ["P", "4c", 0.25, 0.25, 0.25]], "starting_structure": "a measured one from the Crystallography Open Database"}, "defect_in_r²SCAN": {"supercell_vectors_Å": [[-8.178, 0.0, 8.178], [0.0, 8.178, 8.178], [-8.178, 8.178, 0.0]], "the_16_nearest_atoms_from_the_guest_by_charge_Å": {"+1": [["P", 1.39, -1.32, -1.41], ["P", -1.41, -1.32, 1.39], ["P", 1.35, 1.45, 1.34], ["P", -1.36, 1.43, -1.35], ["Ga", 2.75, -2.68, 0.02], ["Ga", 0.02, -2.68, 2.75], ["Ga", -0.04, -2.68, -2.77], ["Ga", -2.77, -2.68, -0.04], ["Ga", 2.73, 0.06, 2.74], ["Ga", -2.75, 0.06, -2.75], ["Ga", 2.75, 0.11, -2.76], ["Ga", -2.76, 0.11, 2.75], ["Ga", -0.04, 2.82, 2.73], ["Ga", 2.73, 2.82, -0.04], ["Ga", 0.02, 2.82, -2.75], ["Ga", -2.75, 2.82, 0.02]], "0": [["P", 1.38, -1.34, -1.36], ["P", -1.38, -1.33, 1.37], ["P", 1.34, 1.41, 1.36], ["P", -1.35, 1.41, -1.36], ["Ga", -0.02, -2.69, -2.73], ["Ga", 0.01, -2.7, 2.74], ["Ga", -2.74, -2.7, -0.01], ["Ga", 2.74, -2.7, 0.0], ["Ga", 2.73, 0.04, 2.73], ["Ga", -2.74, 0.04, -2.73], ["Ga", 2.73, 0.05, -2.74], ["Ga", -2.74, 0.05, 2.74], ["Ga", 2.72, 2.77, 0.0], ["Ga", -2.73, 2.77, 0.01], ["Ga", -0.02, 2.78, 2.74], ["Ga", 0.01, 2.78, -2.74]], "-1": [["P", 1.33, -1.35, -1.34], ["P", -1.34, -1.35, 1.34], ["P", 1.36, 1.36, 1.36], ["P", -1.36, 1.37, -1.36], ["Ga", 2.71, -0.02, -2.71], ["Ga", -2.72, -0.02, 2.71], ["Ga", 2.72, -2.72, -0.01], ["Ga", -2.72, -2.72, 0.01], ["Ga", 0.01, -2.73, -2.72], ["Ga", -0.01, -2.72, 2.72], ["Ga", 2.73, 2.73, 0.01], ["Ga", 2.73, 0.01, 2.73], ["Ga", -2.73, 0.02, -2.73], ["Ga", -0.01, 2.73, -2.73], ["Ga", 0.01, 2.73, 2.73], ["Ga", -2.73, 2.73, -0.01]]}}}, "notes": {"on all the methods": ["Charges from +3 to −3 were calculated, in a supercell of 54 atoms whose images lie 11.6 Å apart. There, at one mean-value k-point, away from Γ, VASP relaxed 44 defect structures with PBEsol, and then, with r²SCAN, the best at each charge that the defect held. A relaxation stops, often at its first step in the second functional, once it is predicted to gain under 4 meV more in the first or 8 meV in the second (16 after its first step), and that gain is counted. One that runs out of steps may have up to 50 meV left. The size correction (after Kumagai and Oba) uses a static permittivity of 11.4. Of the structures in PBEsol, 16 began from random distortions, at charges of +1, 0, −1 and −2. Where PBEsol left other forms near the best there, the lowest few were relaxed in r²SCAN too. That stage found no clearly lower state that is counted.", "Only the nearest neighbours are listed, so longer bonds may be left out.", "Every value leaves out spin–orbit coupling, which in r²SCAN narrows the host's gap by 0.03 eV (1%).", "The host was relaxed with its symmetry kept. On a coarser k-mesh that both codes took, VASP's gap with the supercell's PAW files differs from our DFT code's in HSE06 by +0.000 eV (+0.0%), and in DD-RSH-CAM by +0.011 eV (+0.5%).", "DD-RSH-CAM's share of exact exchange comes from the electronic permittivity in r²SCAN, and wasn't made self-consistent. Fitted to the screening in the random-phase approximation on r²SCAN's bands, its inverse range is 1.25 Å⁻¹.", "The search can still miss a lower structure. In 91 settled defects of a random sample, twelve further random starting structures at each charge that they held lowered the least energy at some Fermi level by over 0.1 eV in 11, in r²SCAN's first supercell. The median of those falls was 0.4 eV (17% of the gap), and the largest 1.9 eV. Counting unstable charges too, 27 of 424 states fell by over 0.1 eV. This record's values include no such further random structures.", "To scale any error here, 0.1 eV is 4.4% of this crystal's gap in HSE06. The tests and other runs of ours that the methods' notes cite mostly used earlier builds of the programs."], "on r²SCAN": ["Aligned by the mean electrostatic potential, HSE06's valence-band top lies 0.25 eV below r²SCAN's, and its conduction-band bottom 0.16 eV above r²SCAN's, whose gap is 1.85 eV with the supercell's settings. Unless it is said below, a deep level stays put while those edges move, so its depth changes by that edge's shift.", "With r²SCAN, VASP also relaxed the states that are stable or nearly so in a larger supercell, of 128 atoms whose images lie 15.4 Å apart, and corrected them likewise. That changed their energies by +0.04 eV at +1, +0.03 eV at 0, +0.02 eV at −1 and +0.10 eV at −2. The results include those changes, while the structures and the relaxation that follows a capture are the first cell's. Any other charge takes the change of the nearest one that was repeated. Counting from the valence-band top, the first cell alone gave (+1/0) at 0.96 eV; (0/−1) at 1.41 eV.", "At a charge of +1, with two unpaired electrons and 81% of the atoms' spin on one Mo, it has 4 P at 2.39 Å, where Ga had 4 P at 2.36 Å. At a charge of 0, with one unpaired electron and 79% of the atoms' spin on one Mo, it has 4 P at 2.37 Å, where Ga had 4 P at 2.36 Å. At a charge of −1, it has 4 P at 2.32 to 2.36 Å, where Ga had 4 P at 2.36 Å.", "Of that relaxation, 0.04 eV is the correction for the cell's size, mostly for the ions' polarisation beyond it. The motion and its forces are only those within the cell. By the forces that set off that motion, the phonons' mean energy is 32 meV, and so the Huang–Rhys factor is 4.8. That makes the band 0.17 eV wide at half its height in the cold, and 0.22 eV at 300 K. The two states' parabolas cross 2.2 eV up, which is the classical barrier to capture without light. Any error in HSE06's gap passes into these energies. Stiff modes rule the phonons' mean energy, so the Huang–Rhys factor is a lower bound. This isn't the light of a transition within Mo's own d or f shells, which wasn't calculated. In our tests of an earlier version of this method in GaN, emission peaks were 0.15 to 0.9 eV too low, or 4 to 26% of its gap.", "Where Mo has a partly filled d or f shell, its levels are less sure, since r²SCAN misplaces such a shell.", "With the Fermi level at the valence-band top, the formation energy is 2.92 eV at a charge of +3. By these runs that charge is never stable, and in a larger cell the defect may not keep it.", "The chemical potentials rest on energies at 0 K in r²SCAN, by our DFT code, of the elements, the host and any competing phases, each relaxed within its symmetry and searched for lower magnetic states in small cells. Those phases were picked from lists of known and predicted crystals by earlier calculations and learned potentials' estimates, so one may have been missed. Unmeasured cells that seem to be only the host with a little of the guest weren't counted.", "The formation energy depends only on the difference between the two chemical potentials, and other pairs may give the same."], "on HSE06": ["Our DFT code then relaxed the perfect cell and eight of the defect's structures in HSE06, on the same lattice. The perfect cell's atoms hardly moved. The valence-band top is the perfect cell's highest level, moved by HSE06's step from its k-point to the true top, and the gap of 2.3 eV is HSE06's by our DFT code.", "At each structure's end our DFT code searched for a lower electronic state, with the net spin free. The atoms were held in that search, so it can miss a state that is lower only once they have moved. For the states that count it found none more than 0.03 eV lower.", "With r²SCAN, VASP also relaxed the states that are stable or nearly so in a larger supercell, of 128 atoms whose images lie 15.4 Å apart, and corrected them likewise. That changed their energies by +0.04 eV at +1, +0.03 eV at 0, +0.02 eV at −1 and +0.10 eV at −2. HSE06 wasn't run in that cell, and its energies at those charges are given the same changes. Any other charge takes the change of the nearest one that was repeated.", "As the Fermi level rises through the gap, the defect's charge goes from +1 to 0, then −1. (+1/0) lies 0.89 eV above the valence-band top and 1.37 eV below the conduction-band bottom. (0/−1) lies 1.44 eV above the valence-band top and 0.82 eV below the conduction-band bottom.", "Counting from the valence-band top, the study from r²SCAN's energies, in the same gap, has (+1/0) at 0.95 eV; (0/−1) at 1.39 eV.", "At a charge of +1, with two unpaired electrons and 79% of the atoms' spin on one Mo, it has 4 P at 2.37 Å, where Ga had 4 P at 2.36 Å. At a charge of 0, with one unpaired electron and 76% of the atoms' spin on one Mo, it has 4 P at 2.35 Å, where Ga had 4 P at 2.36 Å. At a charge of −1, it has 4 P at 2.31 to 2.34 Å, where Ga had 4 P at 2.36 Å.", "The defect's own relaxation in HSE06 gained 0.02 eV at +3, 0.01 eV at +1, 0.01 eV at 0, 0.01 eV at −1, 0.01 eV at −2 and 0.01 eV at −3.", "At a charge of +1 the defect can capture an electron from the conduction-band bottom, which frees 1.37 eV. The atoms then move, by 1.2 amu^½ Å in mass-weighted distance, and give 0.11 eV to phonons, so the emission peaks at 1.25 eV. Of that relaxation, 0.04 eV is the correction for the cell's size, mostly for the ions' polarisation beyond it. The motion and its forces are only those within the cell. They relax too little within the cell for the phonons' energy to be told from noise, but by a classical estimate the band is 0.18 eV wide at half its height at 300 K. As it came, that energy is 30 meV, for a Huang–Rhys factor of 3.7, which is only for information. The two states' parabolas cross 3.5 eV up, which is the classical barrier to capture without light. Any error in HSE06's gap passes into these energies. This isn't the light of a transition within Mo's own d or f shells, which wasn't calculated. With so little relaxation the barrier can't be told from noise either. This hybrid's light, as it's calculated here, wasn't checked against measurement.", "Where Mo has a partly filled d or f shell, its levels are less sure, since its starting structures and spins come from semilocal functionals, and a hybrid too can misplace such a shell."], "on DD-RSH-CAM": ["Our DFT code then relaxed the perfect cell and eight of the defect's structures in DD-RSH-CAM, on the same lattice. The perfect cell's atoms hardly moved. The valence-band top is the perfect cell's highest level, moved by DD-RSH-CAM's step from its k-point to the true top, and the gap of 2.3 eV is DD-RSH-CAM's by our DFT code. DD-RSH-CAM's share of exact exchange falls from 100% at short range to 11% at long range, which is the inverse of the crystal's electronic permittivity, and is half way between at 0.4 Å.", "At each structure's end our DFT code searched for a lower electronic state, with the net spin free. The atoms were held in that search, so it can miss a state that is lower only once they have moved. For the states that count it found none more than 0.03 eV lower.", "With r²SCAN, VASP also relaxed the states that are stable or nearly so in a larger supercell, of 128 atoms whose images lie 15.4 Å apart, and corrected them likewise. That changed their energies by +0.04 eV at +1, +0.03 eV at 0, +0.02 eV at −1 and +0.10 eV at −2. DD-RSH-CAM wasn't run in that cell, and its energies at those charges are given the same changes. Any other charge takes the change of the nearest one that was repeated.", "As the Fermi level rises through the gap, the defect's charge goes from +1 to 0, then −1. (+1/0) lies 1.03 eV above the valence-band top and 1.29 eV below the conduction-band bottom. (0/−1) lies 1.53 eV above the valence-band top and 0.78 eV below the conduction-band bottom.", "Counting from the valence-band top, the study from r²SCAN's energies, in HSE06's gap of 2.3 eV, has (+1/0) at 0.95 eV; (0/−1) at 1.39 eV.", "At a charge of +1, with two unpaired electrons and 81% of the atoms' spin on one Mo, it has 4 P at 2.37 Å, where Ga had 4 P at 2.36 Å. At a charge of 0, with one unpaired electron and 79% of the atoms' spin on one Mo, it has 4 P at 2.35 Å, where Ga had 4 P at 2.36 Å. At a charge of −1, it has 4 P at 2.31 to 2.34 Å, where Ga had 4 P at 2.36 Å.", "The defect's own relaxation in DD-RSH-CAM gained 0.04 eV at +3, 0.02 eV at +1, 0.02 eV at 0, 0.01 eV at −1, 0.01 eV at −2 and 0.02 eV at −3.", "At a charge of +1 the defect can capture an electron from the conduction-band bottom, which frees 1.29 eV. The atoms then move, by 1.1 amu^½ Å in mass-weighted distance, and give 0.12 eV to phonons, so the emission peaks at 1.17 eV. Of that relaxation, 0.04 eV is the correction for the cell's size, mostly for the ions' polarisation beyond it. The motion and its forces are only those within the cell. By the forces that set off that motion, the phonons' mean energy is 30 meV, and so the Huang–Rhys factor is 3.8. That makes the band 0.14 eV wide at half its height in the cold, and 0.19 eV at 300 K. The two states' parabolas cross 2.9 eV up, which is the classical barrier to capture without light. Any error in DD-RSH-CAM's gap passes into these energies. Stiff modes rule the phonons' mean energy, so the Huang–Rhys factor is a lower bound. This isn't the light of a transition within Mo's own d or f shells, which wasn't calculated. This hybrid's light, as it's calculated here, wasn't checked against measurement.", "Where Mo has a partly filled d or f shell, its levels are less sure, since its starting structures and spins come from semilocal functionals, and a hybrid too can misplace such a shell."]}, "run_times": ["HSE06 single point, with a search for lower states, in our DFT code, 2 runs (54 atoms): 87 to 621 s each on 8 vCPUs (AMD EPYC, Intel Xeon).", "HSE06 relaxation, with a search for lower states, in our DFT code, 9 runs (54 atoms): 44 to 1,120 s each on 8 vCPUs (AMD EPYC, Intel Xeon).", "HSE06 band edges of the host in our DFT code (2 atoms): 6 s on 16 vCPUs (AMD EPYC).", "DD-RSH-CAM single point, with a search for lower states, in our DFT code, 2 runs (54 atoms): 125 to 1,757 s each on 8 vCPUs (AMD EPYC, Intel Xeon).", "DD-RSH-CAM relaxation, with a search for lower states, in our DFT code, 9 runs (54 atoms): 57 to 2,666 s each on 8 vCPUs (AMD EPYC, Intel Xeon).", "DD-RSH-CAM band edges of the host in our DFT code (2 atoms): 6 s on 16 vCPUs (AMD EPYC).", "HSE06 single point of a reference in our DFT code, 2 runs (1 to 4 atoms): 11 to 23 s each on 8 vCPUs (AMD EPYC).", "r²SCAN single point, with a search for lower states, in our DFT code, 4 runs (54 atoms): 77 to 492 s each on 8 vCPUs (Intel Xeon).", "r²SCAN single point of a reference in our DFT code, 2 runs (1 to 4 atoms): 4 s each on 8 vCPUs (AMD EPYC).", "G₀W₀ of the host in our DFT code (2 atoms): 72 s on 16 vCPUs (Intel Xeon).", "G₀W₀ of a doped supercell in our DFT code (54 atoms): 255 s on 16 vCPUs (Intel Xeon)."]}